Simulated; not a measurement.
{"property": "binding of a point defect to a dislocation", "host": "Si", "host_structure": "diamond-cubic", "dislocation": "Frank partial of vacancy type", "burgers_vector": "1/3⟨111⟩, 3.14 Å long", "line": "⟨110⟩", "fault_plane": "{111}", "form": "5/7 ring, with every atom fourfold (rings as seen along the line), which in r²SCAN lies 0.07 eV/Å above the lowest form found", "defect": "Ti in place of Si", "series": ["Substitutes for Si, and its vacancy, at the Frank partial of vacancy type in Si, by defect", "Ti in place of Si at the dislocations of Si, by dislocation", "Substitutional Ti at the Frank partial of vacancy type in diamond-cubic elements, by host"], "definition": "The defect's energy in the perfect crystal less that at its best place found at the core, each over the same cell without it, so that a positive value means attraction. The defect is defined by the atoms added and removed, and may take any shape. The main value has the Fermi level at the middle of each method's own gap, and on each side the charge that HSE06 makes stable there, among those found. The cores' own bands keep their filling.", "cell": "A periodic cell of 616 atoms, 15.4 Å long along the line, has two straight dislocations of opposite sign, joined by a ribbon of intrinsic stacking fault. Each lies 16 Å from the nearest other, and the cell was strained to cancel its mean stress, except along the line. One dislocation takes the defect.", "method": "Plane-wave PAW DFT in our DFT code, at 0 K, with no vibrations or spin–orbit coupling. Every run has a cutoff of 330 eV (the middle of its fade, and below the program's default for many elements) and Gaussian smearing of 0.01 eV. r²SCAN relaxed the structures, at its own lattice. The values in HSE06 and a dielectric-dependent r²SCAN hybrid (8.5% exact exchange, which is 1/ε∞ in r²SCAN) are single points on those. Each supercell's energy follows our DFT code's search for lower electronic states, magnetic ones included. The reference is a perfect supercell of 576 atoms with the same length along the line. Forces are under 0.02 eV/Å, at the k-point (¼, ¼, ¼). Charged cells have Kumagai and Oba's correction, with r²SCAN's static permittivity (a mean of 11.7), and the two cells are aligned by the potential at the atoms farthest from the cores. A charge counts only where our own test finds its carriers bound to the defect, and not spread through the cell or along a core. A carrier that only a hybrid's own relaxation would trap is missed.", "search": "At the core the learned potential PET-MAD made 65 relaxations, from unlike sites and from random leaps. At each charge of the main search another learned potential relaxed 45 starts. DFT relaxed 18 structures: the lowest of those and some sites picked for their strain or bonding, and at other charges its own lowest and some with a bond opened. The perfect crystal was searched likewise, with 11 in DFT.", "known_errors": "This kind of calculation missed its small check against measurements. In Si, r²SCAN binds neutral O 44% and neutral B 90% more strongly than measured, and neutral Au 53% more weakly, though measurements average over sites. A weaker check of sites, mostly against images of nitride alloys, passed with 9 of 10: in eight cases in GaN, AlN and diamond (four from one experiment) r²SCAN puts the solute on the observed side of the core, as its size alone would, and in GaN it picks the dislocation that gathers more Al, but not the one that gathers more Mg. Binding energies in other hosts, and the charge levels, are unchecked. In 15 repeats, a cell with 1.8 times the atoms changed r²SCAN's binding by 0.025 eV (3%) on average, and by up to 0.08 eV (20%) for a charged dopant in GaAs. In 5, a longer line changed it by 0.016 eV (1%) on average. In 29 random cases, two searches from different seeds, one twice as wide and neither with exchanges of atoms, gave main values within 0.05 eV in 25. For a vacancy and an interstitial in SiC they differed by 0.6 and 0.7 eV (19 and 66%). In 6 cases the energy at some charge differed by over 0.1 eV, so the other charges and the levels are less sure. On 67 bindings in 14 semiconductors, r²SCAN in VASP differed by 0.024 eV (2%) on average, and at most by 0.18 eV (43%), for Cu in InP. That leaves out five in which VASP ended in another spin state, and those in which it gave no value. In 58 tests of r²SCAN, PBEsol and RPBE on small cells, these settings gave forces within 0.5% of those at 600 eV with the default cores.", "charge": {"at_the_core": 0, "in_the_perfect_crystal": 0}, "binding_energy_eV": {"r²SCAN": 2.0, "HSE06": 1.99, "dielectric-dependent r²SCAN hybrid": 1.98}, "agreement": "All find attraction. They span 0.02 eV, or 1% of their mean size.", "by_charge": {"+2": {"r²SCAN at the core": "leaves holes in a band", "r²SCAN in the perfect crystal": "9 Si at 2.50–3.06 Å, 0.0 μB, and metastable, as freeing carriers to a band gains 0.60 eV"}, "+1": {"r²SCAN at the core": "6 Si at 2.48–2.78 Å, 1.0 μB", "r²SCAN in the perfect crystal": "9 Si at 2.50–2.96 Å, 1.0 μB, and metastable, as freeing carriers to a band gains 0.52 eV"}, "0": {"r²SCAN at the core": "6 Si at 2.44–2.85 Å, 0.0 μB", "r²SCAN in the perfect crystal": "4 Si at 2.50 Å, 0.0 μB", "binding_eV": {"r²SCAN": 2.0, "HSE06": 1.99}}, "−1": {"r²SCAN at the core": "6 Si at 2.45–2.85 Å, 1.0 μB", "r²SCAN in the perfect crystal": "4 Si at 2.49 Å, 1.0 μB", "binding_eV": {"r²SCAN": 2.1, "HSE06": 2.09}}, "−2": {"r²SCAN at the core": "leaves electrons in a band", "r²SCAN in the perfect crystal": "leaves electrons in a band"}}, "charge_levels": {"about": "Transitions between the charges that count, in eV above the perfect crystal's valence edge, so with no shallow, hydrogen-like ones. HSE06 has only the charges that r²SCAN makes stable, or nearly so, in or near its gap, at the core or in the crystal. The core's are given only within the window in which the clean core stays neutral, as judged by the clean array's bands and by opening a bond to trap two carriers.", "r²SCAN": {"crystal's_gap": 0.77, "in_the_perfect_crystal": "none found", "window": [0.15, 0.54], "at_the_core": "none found", "binding_eV_with_the_Fermi_level_at_the_window's_ends": [2.0, 2.0]}, "HSE06": {"crystal's_gap": 1.15, "in_the_perfect_crystal": {"0/−1": 0.96}, "window": [0.17, 0.92], "at_the_core": {"+1/0": 0.31, "0/−1": 0.86}, "binding_eV_with_the_Fermi_level_at_the_window's_ends": [2.12, 2.05]}}, "by_place": {"about": "r²SCAN's binding at each unlike place that it relaxed, with the charge 0 there and in the perfect crystal.", "columns": ["x from the core's middle (Å)", "y", "the clean site's volume (% over the crystal's)", "nearest atoms", "binding (eV)"], "rows": [[1.3, -0.8, 5.8, "6 Si at 2.44–2.85 Å", 2.0], [2.5, 0.2, 4.9, "5 Si at 2.44–2.67 Å", 1.84], [0.2, -0.4, -3.4, "6 Si at 2.44–2.73 Å", 1.73], [0.1, 1.3, -5.0, "8 Si at 2.46–3.07 Å", 1.64], [2.5, 2.5, 9.8, "4 Si at 2.51–2.65 Å", 0.92], [-2.4, 1.4, -10.0, "6 Si at 2.50–2.77 Å", 0.66], [-7.3, 10.7, 0.2, "4 Si at 2.49–2.52 Å", 0.06, "between the dislocations"]]}, "structures_in_r²SCAN": {"about": "Of the main states. Atoms are given in Å from the guest, with z along the line, and at the core y normal to {111}. The crystal's nearest neighbours are 2.36 Å apart. A Löwdin charge depends on its basis, and suits only a comparison of the two places.", "clean_core": {"period_ang": 3.85, "in_7.70_ang_of_line": {"rings_of_3_4_5_or_7_atoms": {"5": 4, "7": 6}, "atoms_without_their_four_usual_neighbours": {}}, "shortest_and_longest_bonds_ang": {"Si–Si": [2.26, 2.56]}, "least_and_greatest_bond_angle_deg": [85, 134]}, "at_the_core": {"ang_from_the_core's_middle": 1.5, "side": "away from the extra half-plane (stretched)", "clean_site's_Voronoi_volume_percent_over_the_crystal's": 5.8, "clean_site's_neighbours": {"Si": 4}, "electron's_potential_energy_at_the_clean_site_over_the_far_atoms'_eV": -0.27, "nearest_atoms": "6 Si at 2.44–2.85 Å", "ang_off_its_site": 0.67, "host_atoms_that_moved_over_0.3_bonds": 0, "Lowdin_charge_e": 0.81, "moment_added_to_the_cell_muB": 0.0, "atoms": ["Ti 0.00 0.00 0.00", "Si -1.53 0.83 -1.71", "Si 1.66 1.11 1.60", "Si 1.23 0.98 -2.10", "Si 0.23 -2.64 -0.08", "Si -2.03 1.93 0.35", "Si -1.49 0.61 2.35", "Si 0.56 -0.11 3.36", "Si -3.11 -1.00 -1.74", "Si -3.16 -1.06 2.09", "Si 1.49 -3.37 1.78", "Si 1.44 -3.30 -2.02", "Si 3.56 0.17 -2.11", "Si 3.80 0.16 1.71"]}, "in_the_perfect_crystal": {"nearest_atoms": "4 Si at 2.50 Å", "ang_off_its_site": 0.01, "host_atoms_that_moved_over_0.3_bonds": 0, "Lowdin_charge_e": 0.92, "moment_added_to_the_cell_muB": 0.0, "relaxation_volume_from_the_cell's_pressure_ang3": 9.2, "atoms": ["Ti 0.00 0.00 0.00", "Si 1.19 -0.84 -2.03", "Si 1.19 -0.84 2.04", "Si -2.36 -0.84 0.00", "Si 0.01 2.50 0.00", "Si 0.00 0.00 -3.87", "Si 0.00 0.00 3.88", "Si -3.36 0.00 -1.94", "Si -1.12 3.17 -1.94", "Si -3.36 0.00 1.95", "Si -1.12 3.17 1.95", "Si 2.25 3.17 0.00", "Si -2.24 -3.18 0.00", "Si 3.37 0.00 -1.94", "Si 1.13 -3.18 -1.94", "Si 3.37 0.00 1.94", "Si 1.13 -3.18 1.94"]}}, "run_times": ["r²SCAN relaxation of the host alone in the dipole's cell, with a search for lower electronic states, in our DFT code (616 atoms): 462 s on 32 vCPUs (AMD EPYC).", "a search of a defect's sites and shapes, with the learned potential PET-MAD, 2 runs (576 to 616 atoms): 253 to 289 s each on 16 vCPUs (AMD EPYC, Intel Xeon).", "r²SCAN relaxation of the defect in the dipole's cell, with a search for lower electronic states, in our DFT code, 18 runs (616 atoms): 56 to 137 s each on one H100.", "relaxations with a learned potential, and not DFT, 10 runs (576 to 616 atoms): 5 to 17 s each on one shared H100.", "r²SCAN relaxation of the host after the guest has left, in the dipole's cell, with a search for lower electronic states, in our DFT code, 3 runs (616 atoms): 31 to 34 s each on one H100.", "HSE06 single point of the defect in the dipole's cell, with a search for lower electronic states, in our DFT code, 3 runs (616 atoms): 105 to 209 s each on one H100.", "HSE06 single point of the host alone in the dipole's cell, with a search for lower electronic states, in our DFT code (616 atoms): 51 s on one H200.", "r²SCAN relaxation of carriers that the clean core traps, in the dipole's cell, with a search for lower electronic states, in our DFT code, 2 runs (616 atoms): 401 to 707 s each on 32 vCPUs (AMD EPYC).", "dielectric-dependent r²SCAN hybrid single point of the defect in the dipole's cell, with a search for lower electronic states, in our DFT code (616 atoms): 198 s on one H100.", "dielectric-dependent r²SCAN hybrid single point of the host alone in the dipole's cell, with a search for lower electronic states, in our DFT code (616 atoms): 67 s on one H200.", "r²SCAN relaxation of the host alone in the perfect supercell, with a search for lower electronic states, in our DFT code (576 atoms): 321 s on 32 vCPUs (AMD EPYC).", "r²SCAN relaxation of the defect in the perfect supercell, with a search for lower electronic states, in our DFT code, 11 runs (576 atoms): 46 to 107 s each on one H100.", "HSE06 single point of the defect in the perfect supercell, with a search for lower electronic states, in our DFT code, 3 runs (576 atoms): 70 to 234 s each on one H100.", "HSE06 single point of the host alone in the perfect supercell, with a search for lower electronic states, in our DFT code (576 atoms): 47 s on one H100.", "dielectric-dependent r²SCAN hybrid single point of the defect in the perfect supercell, with a search for lower electronic states, in our DFT code (576 atoms): 84 s on one H100.", "dielectric-dependent r²SCAN hybrid single point of the host alone in the perfect supercell, with a search for lower electronic states, in our DFT code (576 atoms): 56 s on one H200."]}